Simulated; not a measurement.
{"formula": "Th6BS5", "space_group": "C2/m", "property": "relaxed structure and formation energy", "method": {"name": "r²SCAN", "program": "our DFT code", "known_error": "On compounds other than oxides and halides in our tests, it missed measured formation enthalpies by 0.06 eV per atom and volumes by 1.6% on average. Its competing phases and elements may have used any of our builds. Put on one zero, their energies agreed within 0.13 meV per atom in nine of ten, but about one magnetic run in fifty ended in another state."}, "notes": ["A learned potential took the relaxation's first steps, and DFT finished it. No distortion of lower symmetry was looked for, except any that an order of spins or orbitals brings, so the crystal may be unstable against one.", "The values with spin–orbit coupling rest on a further run, with no atom moved. All the others leave it out. In our tests on ThN and ThTe, the coupling raised the formation energy by 0.01 eV per atom in our DFT code, but by 0.06 and 0.03 in VASP.", "The hull is built from a list of measured and predicted phases of these elements, in the same method. Most of those were relaxed by a learned potential and then loosely by DFT, which in a few left the potential's cell as it was.", "In our tests the cohesive energies of Th to Cm missed by up to 1 eV per atom.", "The states at the Fermi level are averaged over about 0.1 eV.", "A label such as Th1 counts that element's sites, in the structure's order.", "The formation energy is relative to fcc Th, α-rhombohedral B and orthorhombic S₈.", "Our list of phases has no other structure of this formula, so none was compared.", "Thorium has no stable isotope, so this crystal is radioactive."], "values": {"formation_energy_eV_per_atom": -1.798, "energy_above_hull_meV_per_atom": 0, "cohesive_energy_eV_per_atom": 6.52, "band_gap_eV": 0.0, "states_at_fermi_level_per_eV_per_atom": 0.59, "unenhanced_sommerfeld_coefficient_mJ_per_K2_per_mol_of_atoms": 1.39, "density_g_per_cm3": 9.23, "volume_Å3_per_atom": 23.43, "magnetic_order": "none", "formation_energy_with_spin_orbit_eV_per_atom": -1.786, "band_gap_with_spin_orbit_eV": 0.0, "states_at_fermi_level_with_spin_orbit_per_eV_per_atom": 0.58, "dimensions_of_bonding": 3, "is_polar": false, "nearest_neighbours_Å": {"Th–B": 2.72, "Th–S": 2.87}, "neighbours": {"Th1": "1 B at 2.72 Å, 5 S (2 at 2.87, 2 at 2.89 and 1 at 3.00 Å) and 12 Th at 3.84 to 4.17 Å [ThBS₅ octahedron, angles 87 to 93°]", "Th2": "1 B at 2.72 Å, 5 S (4 at 2.87 and 1 at 2.97 Å) and 4 Th (2 at 3.84, 1 at 3.85 and 1 at 3.86 Å) [ThBS₅ octahedron, angles 86 to 94°]", "B": "6 Th at 2.72 Å", "S1": "6 Th (4 at 2.87 and 2 at 3.00 Å)", "S2": "6 Th at 2.87 Å", "S3": "6 Th (2 at 2.87, 2 at 2.89 and 2 at 2.97 Å)"}, "lowest_mixture_of_other_formulas": [{"formula": "Th4BS3", "space_group": "Cmmm", "share_of_atoms": 0.667, "formation_energy_eV_per_atom": -1.659, "structure_is_from": "Alexandria"}, {"formula": "ThS", "space_group": "Fm-3m", "share_of_atoms": 0.333, "formation_energy_eV_per_atom": -2.041, "structure_is_from": "the Materials Project"}], "energy_above_that_mixture_meV_per_atom": -11}, "structure": {"cell": {"a": 7.019, "b": 12.137, "c": 7, "beta": 109.43}, "sites": [["Th", "4i", 0.2347, 0, 0.7586], ["Th", "8j", 0.2368, 0.1585, 0.2371], ["B", "2a", 0, 0, 0], ["S", "2d", 0, 0.5, 0.5], ["S", "4g", 0, 0.3346, 0], ["S", "4h", 0, 0.1716, 0.5]], "relaxed_in": "r²SCAN", "before_relaxation": {"source": "a calculated one from the Alexandria database", "space_group": "C2/m", "cell": {"a": 7.022, "b": 12.109, "c": 6.979, "beta": 109.38}, "sites": [["Th", "4i", 0.2367, 0, 0.7589], ["Th", "8j", 0.2382, 0.1592, 0.2384], ["B", "2a", 0, 0, 0], ["S", "2d", 0, 0.5, 0.5], ["S", "4g", 0, 0.3341, 0], ["S", "4h", 0, 0.1706, 0.5]]}}, "notes_on_the_results": {"notes": ["Through its 5 S, each Th shares edges with 8 Th, and corners with 9 Th (Th–S–Th 84 to 180°). That count leaves out B.", "The relaxed crystal is itself among the listed phases, one from Alexandria.", "No lower state came from starting with parallel or opposed spins."]}, "run_times": {"relaxation_and_ground_state": ["The learned potential PET-MAD, first guess at the structure, which DFT may not use (12 atoms): 14 s on 4 vCPUs (AMD EPYC).", "Our DFT code, r²SCAN single point, 4 runs (12 atoms): from 14 s (5×5×5 k-mesh, light settings) to 20 s (150 k-points, light settings) on 4 vCPUs, summing to 68 s.", "Our DFT code, r²SCAN single point, 9 runs: from 11 s to 52 s (both of those: 12 atoms, 5×5×5 k-mesh, spin-polarised, light settings) on 16 vCPUs (Intel Xeon), summing to 3.0 min.", "Our DFT code, r²SCAN relaxation, 2 runs (12 atoms): 25 s (288 k-points, 4 steps) and 50 s (135 k-points, 5 steps) on 16 vCPUs (Intel Xeon).", "Our DFT code, r²SCAN single point with band energies (12 atoms, 180 k-points, bands at 230 k-points): 29 s on 16 vCPUs (Intel Xeon).", "Our DFT code, r²SCAN single point with density of states (12 atoms, 4×4×4 k-mesh, 8×8×8 k-mesh for the density of states): 19 s on 16 vCPUs (Intel Xeon).", "Our DFT code, r²SCAN+SOC single point with density of states (12 atoms, 4×4×4 k-mesh, 8×8×8 k-mesh for the density of states): 29 s on 16 vCPUs (AMD EPYC).", "Together these used 95 vCPU-minutes."]}}